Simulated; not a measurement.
{"formula": "SrAg2V4O12", "space_group": "P4/nbm", "property": "Bader charges", "method": {"name": "r²SCAN, with Bader's analysis of the density", "program": "our DFT code", "known_error": "In our tests on over 100 crystals, our DFT code's and VASP's mean charges of an element differed by 0.01 e in the median, and by about 0.3 e at most, in perchlorates, where our DFT code's match a calculation with all the electrons."}, "notes": ["Sites are numbered by element in the order of the structure's list, and are given only where an element's atoms differ by 0.05 e or more.", "A Bader charge is not an oxidation state: in a salt it's usually smaller, and in an alloy it also counts how the atoms share the space.", "Our own script averages the atoms' charges, and gives any maximum of the density on a bond between two like atoms of a non-metal or metalloid to those atoms.", "The remaining notes are on the crystal's structure and ground state.", "r²SCAN puts Cu's and Ag's filled d levels too high, so such a compound's gap is typically 0.8 to 1.5 eV too narrow, and can close."], "structure": {"origin_choice": 2, "cell": {"a": 10.543, "c": 4.976}, "sites": [["Ag", "4e", 0, 0, 0], ["Sr", "2a", 0.25, 0.25, 0], ["V", "8l", 0.5332, 0.25, 0.5], ["O", "8m", 0.1336, 0.8664, 0.3458], ["O", "16n", 0.0529, 0.1796, 0.2652]], "relaxed_in": "r²SCAN", "starting_structure": "a calculated one from the Materials Project"}, "values": {"mean_charges_e": {"Ag": 0.81, "Sr": 1.7, "V": 2.25, "O": -1.03}, "charges_of_unlike_sites_e": {"O1": -1.09, "O2": -1.0}, "mean_basin_volumes_Å3": {"Ag": 18.6, "Sr": 16.3, "V": 7.6, "O": 15.7}}, "ground_state": {"method": "r²SCAN", "program": "our DFT code", "energy_above_hull_meV_per_atom": 0, "magnetic_order": "none"}, "run_times": {"this_property": ["Our DFT code, r²SCAN single point with Bader charges (38 atoms, 72 k-points): 19 s on 16 vCPUs (AMD EPYC)."]}}